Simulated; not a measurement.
{"formula": "GaN", "space_group": "F-43m", "property": "relaxed structure and ground state", "method": {"name": "PBE+D3", "program": "dft", "in_general": "The crystal is relaxed with density functional theory in a plane-wave PAW code, using PBE+D3, with spin. That is PBE, a GGA functional, with the D3(BJ) correction for dispersion forces. DFT starts from a learned potential's guess (PET-MAD or PET-OMat) where that lies near the starting structure, and from the starting structure too where the guess goes far. A few collinear magnetic orders are tried wherever a moment survives, and the relaxation keeps the starting symmetry unless such an order lowers it. All this is at 0 K, for perfectly ordered crystals, without zero-point energy, spin–orbit coupling or a Hubbard U."}, "structure": {"cell": {"a": 4.517}, "sites": [["Ga", "4a", 0, 0, 0], ["N", "4c", 0.25, 0.25, 0.25]], "relaxed_in": "PBE+D3", "starting_structure": "a calculated one from the Open Quantum Materials Database", "before_relaxation": {"space_group": "F-43m", "cell": {"a": 4.516}, "sites": [["Ga", "4a", 0, 0, 0], ["N", "4c", 0.25, 0.25, 0.25]]}}, "values": {"volume_Å3_per_atom": 11.52, "density_g_per_cm3": 6.03, "formation_energy_eV_per_atom": -0.538, "band_gap_eV": 1.67, "least_direct_gap_eV": 1.67, "magnetic_order": "none"}, "notes_on_the_results": {"notes": ["Relaxed GaN: space group F-43m, 2 atoms in the primitive cell, 11.52 Å³ per atom, 6.03 g/cm³", "Neighbours: Ga has 4 N at 1.96 Å [GaN₄ tetrahedron]. N has 4 Ga at 1.96 Å. The shortest Ga–Ga distance is 3.19 Å.", "Formation energy: −0.538 eV per atom, from α-Ga (space group Cmce) and N₂ molecules.", "Magnetism: no moments survive from a start with parallel spins.", "Band gap (PBE+D3): 1.67 eV, direct, at Γ."]}, "run_times": {"this_calculation": ["PBE+D3 single point, 2 runs (2 atoms): 1 s (7×7×7 k-mesh, spin-polarised) and 2 s (12×12×12 k-mesh) on 4 vCPUs (Intel Xeon).", "PBE+D3 relaxation (2 atoms, 7×7×7 k-mesh, 4 steps): 4 s on 4 vCPUs (Intel Xeon).", "PBE+D3 single point with band energies, 2 runs (2 atoms, 7×7×7 k-mesh): 1 s (bands at 96 k-points) and 2 s (bands at 2 k-points) on 4 vCPUs (Intel Xeon).", "s-dftd3, D3 dispersion energies at several volumes (2 atoms): 1 s on 4 vCPUs (AMD EPYC).", "Together these used 44 vCPU-seconds."]}}